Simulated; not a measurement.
{"formula": "Mg4ZrAu5", "space_group": "P4/mmm", "property": "plasma frequency and Fermi velocity", "method": {"name": "r²SCAN", "program": "The DFT code and BoltzTraP2 26.3.1", "known_error": "In our tests on 28 metals, its plasma frequencies missed the measured ones by 13% in the median and were mostly too high, most of all in the magnets Fe and FeSn, at 1.7 and 2.6 times the measured."}, "notes": ["BoltzTraP2 interpolated the bands from 759 irreducible k-points. The sums over the Fermi surface are at 300 K, without spin–orbit coupling. The plasma frequency is Drude's, unscreened. All electrons are taken to have one mean free path λ, which isn't calculated. Correlations that make electrons heavier are left out.", "These are the figures of the magnetic order that is given, and can change much with that order.", "The remaining notes are on the crystal's structure and ground state.", "r²SCAN can give a metal moments that are too large, or that the real one lacks, and can choose the wrong order."], "caution": "The crystal's structure or ground state is in some doubt; see the notes after the results.", "structure": {"cell": {"a": 3.241, "c": 17.105}, "sites": [["Mg", "2g", 0, 0, 0.2085], ["Mg", "2g", 0, 0, 0.403], ["Zr", "1a", 0, 0, 0], ["Au", "1d", 0.5, 0.5, 0.5], ["Au", "2h", 0.5, 0.5, 0.1098], ["Au", "2h", 0.5, 0.5, 0.3057]], "relaxed_in": "r²SCAN", "starting_structure": "a calculated one from the Alexandria database"}, "values": {"plasma_frequency_eV": 6.55, "rms_fermi_velocity_1e5_m_per_s": 9.51, "resistivity_times_mean_free_path_1e-16_ohm_m2": 11.3, "lowest_plasma_frequency_eV": 5.43, "highest_plasma_frequency_eV": 7.04, "resistivity_times_mean_free_path_along_best_axis_1e-16_ohm_m2": 9.75, "resistivity_times_mean_free_path_along_worst_axis_1e-16_ohm_m2": 16.9, "spin_polarisation_of_current_percent": -1}, "ground_state": {"method": "r²SCAN", "program": "dft", "energy_above_hull_meV_per_atom": 18, "magnetic_order": "ferromagnetic", "kind_of_order_is_decided_in_this_method": false}, "notes_on_the_results": {"notes": ["The plasma frequency is 7.04 eV in the ab plane and 5.43 along c, with a root mean square of 6.55.", "The resistivity times λ is 9.75 × 10⁻¹⁶ Ω m² in the ab plane and 16.9 along c, with a harmonic mean of 11.3.", "The mean plasma frequency is 4.60 eV for the majority spin and 4.65 eV for the minority spin, which add in squares. In these sums the two spins have 0.18 and 0.15 states per eV and atom, with root-mean-square velocities of 8.98 and 10.1 × 10⁵ m/s. With one relaxation time, the current's spin polarisation is 1%, in favour of the minority spin.", "The remaining notes are on the crystal's structure and ground state.", "The magnetic order is undecided, since the lowest states are too close to rank with confidence."]}, "run_times": {"this_property": ["r²SCAN single point with band energies, 8 runs (10 atoms, 512 k-points, spin-polarised): from 17 s (bands at 56 k-points) to 48 s (bands at 320 k-points) on 16 vCPUs, summing to 4.2 min.", "BoltzTraP2, band interpolation and Boltzmann transport, 4 runs (10 atoms, 14 bands): from 26 s (304 irreducible k-points) to 37 s (759 irreducible k-points) on 4 vCPUs (AMD EPYC), summing to 2.1 min.", "Together these used 76 vCPU-minutes."]}}